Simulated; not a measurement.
{"material": "amorphous Si₀.₇Nd₀.₃O₁.₈₅ on GaN", "family": "amorphous insulators on GaN and silicon carbide", "design": {"channel": "GaN", "host": "Si", "guest": "Nd", "share": 0.3, "nitrogen": 0}, "what": "one cell of amorphous Si₀.₇Nd₀.₃O₁.₈₅", "formula": "Nd12O74Si28", "method": "Quenched from the melt with the learned potential PET-MAD, which also gave the vibrations, and relaxed with its cell in r²SCAN (our DFT code). The gap with vibrations is from one snapshot, so its difference from the gap at rest is noisy. A gap is at Γ. It passes over one filled level for every 20 anions, and up to as many empty ones that are spread over fewer than ten atoms. The optical permittivity is from r²SCAN in VASP.", "check_against_measurements": {"summary": "Barriers for holes were compared with 18 photoemission values from three groups, mostly of simple oxides on GaN. A change of insulator within one group's values was 0.63 eV off, against 1.03 eV for predicting no change, but among the metal oxides alone it was hardly better than predicting no change. Barriers for electrons failed the same check (1.6 eV off, no better than no change), and oxynitrides, the interface's own dipole and the other properties are unchecked.", "properties": {"barrier for holes": {"bar": "missed, with an error in a change of 0.63 eV, where 0.5 was allowed and predicting no change gives 1.03", "least_change_taken_as_resolved": "0.65 eV"}}, "failed": {"barrier for electrons": "an error in a change of 1.63 eV, against a bar of 0.50 and 1.60 for predicting no change"}}, "known_limit": "Against 12 measured cases on GaN and SiC, ten of this method's conduction edges were within about 0.8 eV, as often high as low. MgO's was about 3 eV too low, and that of an oxide of Al and Ti 1.5 eV too high. So a change in the barrier for electrons between insulators was no better than predicting none. Where our DFT code holds a lanthanide's 4f shell in the core, it uses pslibrary's PAW files with an added f projector. That projector was set by agreement with VASP, so a repeat in VASP isn't wholly independent.", "caveats": ["The learned potential treated Nd as La. DFT has Nd with its 4f shell in the core, so the edges leave out any 4f levels.", "By our own rule, a cell is partly crystallised if its cations' strongest Bragg peak is over half a perfect crystal's. Glassy ones have 0.15 to 0.4 of it, and some lie between.", "The hybrid's gaps of these glasses can miss those of real films by about 2 eV either way. Silica's is 9.9 eV against a measured 8.9 (Afanas'ev and Stesmans, 2000), and MgO's barriers on GaN are 2.3 eV for holes and 0.1 for electrons, against a measured 1.2 and 2.8 (Supardan and colleagues, 2019)."], "quench_ps": 13.8, "partly_crystallised": false, "density_g_cm3": 3.812, "optical_permittivity_zz": 2.695, "gap_ev": {"r2scan": 5.148, "hse06": 6.228, "dielectric_dependent_pbe0": 8.167, "dielectric_dependent_pbe0_with_vibrations": 7.864}, "cations": {"Nd": {"anions_around": 7.167, "median_bond_angstrom": 2.488}, "Si": {"anions_around": 4.0, "median_bond_angstrom": 1.622}}, "largest_force_left_ev_angstrom": 0.055, "structure_from_learned_potential": {"lattice_angstrom": [[11.809, 0.0, 0.0], [0.0, 11.809, 0.0], [0.0, 0.0, 11.809]], "sites_fractional": [["O", 0.7537, 0.8647, 0.8959], ["Nd", 0.021, 0.0221, 0.1457], ["O", 0.3923, 0.1268, 0.2565], ["O", 0.9044, 0.6762, 0.9885], ["Si", 0.9873, 0.5573, 0.5653], ["O", 0.6264, 0.8002, 0.7157], ["Si", 0.5241, 0.8574, 0.1741], ["O", 0.2861, 0.4668, 0.7604], ["Si", 0.018, 0.7539, 0.9954], ["O", 0.0038, 0.1983, 0.8666], ["O", 0.9013, 0.1463, 0.2968], ["Si", 0.555, 0.1781, 0.7005], ["O", 0.3434, 0.0796, 0.9687], ["Si", 0.3099, 0.9634, 0.5353], ["O", 0.7997, 0.808, 0.5446], ["O", 0.1901, 0.9555, 0.4767], ["Si", 0.5016, 0.3225, 0.9068], ["Si", 0.5894, 0.2548, 0.3649], ["O", 0.363, 0.3066, 0.8985], ["Si", 0.9131, 0.7904, 0.6166], ["O", 0.0929, 0.6146, 0.4991], ["O", 0.8423, 0.0653, 0.5104], ["O", 0.3647, 0.8422, 0.5796], ["O", 0.5626, 0.2338, 0.8237], ["O", 0.0589, 0.4517, 0.2487], ["Si", 0.3185, 0.9633, 0.0297], ["O", 0.8568, 0.3147, 0.5719], ["O", 0.7332, 0.3544, 0.0891], ["Si", 0.6018, 0.3416, 0.1294], ["O", 0.9753, 0.8822, 0.949], ["O", 0.7076, 0.2981, 0.4242], ["Si", 0.1934, 0.4421, 0.2219], ["O", 0.3641, 0.7366, 0.3822], ["O", 0.5381, 0.4506, 0.9011], ["O", 0.5261, 0.272, 0.0349], ["O", 0.6154, 0.2531, 0.2314], ["O", 0.4575, 0.6299, 0.5454], ["Nd", 0.0012, 0.6343, 0.3029], ["Si", 0.4435, 0.7561, 0.4891], ["O", 0.8167, 0.4824, 0.9361], ["O", 0.2399, 0.4036, 0.1023], ["Si", 0.7214, 0.3278, 0.5618], ["Si", 0.825, 0.3579, 0.9889], ["O", 0.0229, 0.8361, 0.5486], ["Nd", 0.6755, 0.9653, 0.546], ["Nd", 0.497, 0.6045, 0.012], ["Si", 0.2593, 0.3517, 0.8201], ["O", 0.7894, 0.7306, 0.2766], ["O", 0.6598, 0.8689, 0.1548], ["O", 0.575, 0.1184, 0.3947], ["O", 0.7986, 0.2578, 0.8962], ["Nd", 0.4382, 0.5143, 0.3506], ["O", 0.2503, 0.5624, 0.2608], ["O", 0.5023, 0.9306, 0.2887], ["Si", 0.8801, 0.1456, 0.9098], ["Nd", 0.0175, 0.2811, 0.6563], ["O", 0.122, 0.1917, 0.0618], ["O", 0.8376, 0.5175, 0.2471], ["O", 0.2424, 0.3372, 0.3072], ["Nd", 0.4345, 0.8922, 0.7804], ["Nd", 0.6839, 0.6343, 0.538], ["O", 0.438, 0.9145, 0.0821], ["Si", 0.876, 0.9096, 0.8551], ["Si", 0.464, 0.0519, 0.3386], ["O", 0.2225, 0.9552, 0.1266], ["O", 0.0787, 0.3222, 0.4645], ["O", 0.7033, 0.6529, 0.8813], ["O", 0.3078, 0.6722, 0.0119], ["O", 0.7727, 0.9529, 0.338], ["O", 0.2816, 0.8742, 0.9259], ["O", 0.1138, 0.7188, 0.9009], ["O", 0.5379, 0.7886, 0.9134], ["Si", 0.8758, 0.0427, 0.3819], ["Nd", 0.256, 0.5908, 0.6222], ["O", 0.1173, 0.7948, 0.3422], ["O", 0.4844, 0.7267, 0.1792], ["O", 0.2812, 0.4415, 0.495], ["O", 0.71, 0.6154, 0.0976], ["O", 0.5541, 0.0415, 0.7008], ["Si", 0.0808, 0.8848, 0.435], ["O", 0.2605, 0.2157, 0.5061], ["Nd", 0.908, 0.3463, 0.3465], ["Nd", 0.2681, 0.7578, 0.2064], ["O", 0.0733, 0.7435, 0.1185], ["Si", 0.0631, 0.2736, 0.9722], ["O", 0.9564, 0.3419, 0.0299], ["Si", 0.2507, 0.7361, 0.9059], ["O", 0.9121, 0.8514, 0.7381], ["O", 0.5318, 0.4546, 0.1603], ["O", 0.3007, 0.0465, 0.6472], ["O", 0.5692, 0.807, 0.4818], ["Si", 0.7339, 0.6049, 0.24], ["O", 0.9973, 0.973, 0.3704], ["O", 0.4893, 0.3366, 0.3985], ["Si", 0.215, 0.3336, 0.4441], ["O", 0.8868, 0.8894, 0.1613], ["O", 0.6371, 0.5843, 0.3351], ["O", 0.1434, 0.3533, 0.8935], ["O", 0.439, 0.2257, 0.6436], ["Si", 0.3111, 0.1863, 0.6289], ["O", 0.4034, 0.018, 0.4571], ["O", 0.8577, 0.0429, 0.8218], ["Nd", 0.3194, 0.2243, 0.1077], ["O", 0.6612, 0.2188, 0.6242], ["O", 0.9196, 0.6549, 0.6407], ["Si", 0.6576, 0.7792, 0.8467], ["O", 0.2316, 0.2494, 0.7235], ["O", 0.898, 0.5257, 0.4648], ["O", 0.0379, 0.4674, 0.6557], ["Si", 0.788, 0.6076, 0.9801], ["O", 0.888, 0.1023, 0.0351], ["O", 0.6717, 0.4493, 0.591], ["Si", 0.7759, 0.8634, 0.2293], ["O", 0.3092, 0.72, 0.7835]]}, "structure_after_r2scan": {"lattice_angstrom": [[11.691, 0.058, 0.041], [0.058, 11.76, 0.026], [0.041, 0.026, 11.729]], "sites_fractional": [["O", 0.7537, 0.8622, 0.8926], ["Nd", 0.0152, 0.0271, 0.1456], ["O", 0.3918, 0.1241, 0.2538], ["O", 0.901, 0.6786, 0.9835], ["Si", 0.9938, 0.5661, 0.5649], ["O", 0.6134, 0.7981, 0.7195], ["Si", 0.5229, 0.8478, 0.1824], ["O", 0.2919, 0.4646, 0.7594], ["Si", 0.018, 0.7509, 0.9963], ["O", 0.0044, 0.1962, 0.8631], ["O", 0.8964, 0.1532, 0.2968], ["Si", 0.5599, 0.1771, 0.7065], ["O", 0.3505, 0.0722, 0.9754], ["Si", 0.3088, 0.963, 0.5346], ["O", 0.7895, 0.8093, 0.5522], ["O", 0.1876, 0.9565, 0.4768], ["Si", 0.4974, 0.3201, 0.9114], ["Si", 0.5925, 0.2602, 0.3688], ["O", 0.3587, 0.2979, 0.899], ["Si", 0.9091, 0.7946, 0.6159], ["O", 0.0999, 0.6235, 0.4977], ["O", 0.832, 0.0622, 0.5067], ["O", 0.3642, 0.8416, 0.5817], ["O", 0.5644, 0.2293, 0.8326], ["O", 0.0622, 0.4509, 0.2539], ["Si", 0.3122, 0.9566, 0.0317], ["O", 0.8639, 0.3161, 0.5728], ["O", 0.7251, 0.3578, 0.0793], ["Si", 0.5975, 0.3441, 0.1314], ["O", 0.9778, 0.8818, 0.9499], ["O", 0.7112, 0.3024, 0.4288], ["Si", 0.1963, 0.44, 0.2188], ["O", 0.3577, 0.7467, 0.38], ["O", 0.5304, 0.4493, 0.9066], ["O", 0.5161, 0.2723, 0.0431], ["O", 0.6205, 0.2579, 0.2346], ["O", 0.4545, 0.6281, 0.5377], ["Nd", 0.0056, 0.6318, 0.3032], ["Si", 0.4402, 0.7576, 0.4858], ["O", 0.8174, 0.485, 0.9293], ["O", 0.2354, 0.3987, 0.0963], ["Si", 0.7265, 0.331, 0.5675], ["Si", 0.8226, 0.3597, 0.9832], ["O", 0.0127, 0.8404, 0.5376], ["Nd", 0.6673, 0.9657, 0.5401], ["Nd", 0.5019, 0.6076, 0.0151], ["Si", 0.2595, 0.3502, 0.8181], ["O", 0.7978, 0.7267, 0.277], ["O", 0.659, 0.8562, 0.1519], ["O", 0.5753, 0.1227, 0.3976], ["O", 0.7992, 0.262, 0.8874], ["Nd", 0.4398, 0.52, 0.3482], ["O", 0.257, 0.56, 0.2543], ["O", 0.5151, 0.9331, 0.2907], ["Si", 0.8775, 0.1469, 0.9066], ["Nd", 0.0233, 0.2972, 0.6677], ["O", 0.122, 0.1887, 0.0585], ["O", 0.8426, 0.5109, 0.2503], ["O", 0.2459, 0.3336, 0.3036], ["Nd", 0.4312, 0.8917, 0.7776], ["Nd", 0.6813, 0.6364, 0.5363], ["O", 0.4173, 0.895, 0.1025], ["Si", 0.8775, 0.9092, 0.8554], ["Si", 0.4672, 0.0532, 0.3378], ["O", 0.2059, 0.9495, 0.1202], ["O", 0.0855, 0.3194, 0.4722], ["O", 0.6909, 0.6532, 0.889], ["O", 0.3128, 0.6708, 0.01], ["O", 0.7711, 0.9518, 0.3321], ["O", 0.2826, 0.8721, 0.922], ["O", 0.1155, 0.7159, 0.9007], ["O", 0.5323, 0.7986, 0.922], ["Si", 0.8705, 0.0452, 0.378], ["Nd", 0.2605, 0.5874, 0.6206], ["O", 0.1159, 0.7975, 0.3343], ["O", 0.4861, 0.7156, 0.1908], ["O", 0.2845, 0.4443, 0.4889], ["O", 0.7115, 0.611, 0.1017], ["O", 0.5581, 0.0397, 0.7009], ["Si", 0.0789, 0.888, 0.4274], ["O", 0.2749, 0.2153, 0.5006], ["Nd", 0.9133, 0.348, 0.3591], ["Nd", 0.2661, 0.7555, 0.2017], ["O", 0.0716, 0.7281, 0.1198], ["Si", 0.0618, 0.2724, 0.9695], ["O", 0.9545, 0.3426, 0.0263], ["Si", 0.2534, 0.7331, 0.9026], ["O", 0.9191, 0.8547, 0.7373], ["O", 0.5282, 0.459, 0.1636], ["O", 0.3022, 0.0461, 0.6478], ["O", 0.5679, 0.8045, 0.4786], ["Si", 0.7395, 0.6008, 0.2436], ["O", 0.9976, 0.9805, 0.3621], ["O", 0.491, 0.3433, 0.4007], ["Si", 0.2218, 0.3327, 0.4425], ["O", 0.8878, 0.8871, 0.1548], ["O", 0.6424, 0.5832, 0.3413], ["O", 0.1383, 0.354, 0.8863], ["O", 0.4423, 0.2261, 0.6505], ["Si", 0.3154, 0.186, 0.6273], ["O", 0.4059, 0.0146, 0.4566], ["O", 0.8544, 0.0424, 0.8222], ["Nd", 0.3172, 0.2202, 0.1058], ["O", 0.6659, 0.2223, 0.6311], ["O", 0.9197, 0.659, 0.641], ["Si", 0.6505, 0.7821, 0.8508], ["O", 0.2299, 0.2501, 0.7186], ["O", 0.9053, 0.5301, 0.4652], ["O", 0.0502, 0.4803, 0.6579], ["Si", 0.7861, 0.6077, 0.98], ["O", 0.8831, 0.1088, 0.0346], ["O", 0.6788, 0.4536, 0.5984], ["Si", 0.7776, 0.8593, 0.2255], ["O", 0.3118, 0.718, 0.7785]]}, "run_times": ["r²SCAN and HSE06 on the channel's crystal in our DFT code (4 atoms): 11 s on 16 vCPUs (Intel Xeon).", "melt, quench and vibrations of the glass with PET-MAD, 6 runs (114 atoms): 889 to 2,690 s each on 4 vCPUs (AMD EPYC, Intel Xeon).", "r²SCAN relaxation of the glass in our DFT code, 6 runs (114 atoms): 213 to 522 s each on 16 vCPUs (AMD EPYC, Intel Xeon).", "levels of the glass in our DFT code, once with HSE06 and twice with dielectric-dependent PBE0, 6 runs (114 atoms): 243 to 444 s each on 16 vCPUs (AMD EPYC, Intel Xeon).", "melt and quench of the insulator on the channel with PET-MAD, 10 runs (291 atoms): 892 to 2,633 s each on 16 vCPUs (AMD EPYC, Intel Xeon).", "r²SCAN relaxation of the stack in our DFT code, 10 runs (381 atoms): 456 to 817 s each on 16 vCPUs (AMD EPYC)."]}